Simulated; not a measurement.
{"formula": "Mg3MnTe4", "space_group": "P-4m2", "property": "vacancy", "of": {"defect": "Mn vacancy", "charge": 0}, "method": {"name": "r²SCAN+rVV10 supercell, relaxed in a fixed cell", "program": "dft", "known_error": "In 25 pure metals the vacancy's energy was 0.3 eV from the measured one on average and up to 1.1 eV off, and five vacancies other than O's in compounds with a gap were 0.2 to 1.1 eV too low; no alloy or metallic compound was checked, and of magnetic compounds only two oxides, whose O vacancies were 0.3 and 0.9 eV too high."}, "notes": ["It is in an antiferromagnetic supercell of 64 atoms that repeats every 12.8 Å.", "In the compound the chemical potential of Mn is at most its element's, and wherever it is lower, the vacancy costs less by as much.", "Only the neutral defect was calculated, though in a crystal with a gap a charged one may cost less.", "The values leave out spin–orbit coupling.", "The remaining notes are on the crystal's structure and ground state.", "Without a U, the gap in r²SCAN+rVV10 of a compound with moments on an open d shell can be several times too narrow.", "With spin–orbit coupling a gap in r²SCAN+rVV10 is usually too narrow, so it needn't be nearer the real one than the gap without.", "r²SCAN+rVV10 can choose the wrong magnetic order, or give one to a crystal that really has none."], "structure": {"cell": {"a": 4.525, "c": 12.804}, "sites": [["Mg", "1a", 0, 0, 0], ["Mg", "2f", 0.5, 0.5, 0.2535], ["Mn", "1d", 0, 0, 0.5], ["Te", "2g", 0, 0.5, 0.1268], ["Te", "2g", 0, 0.5, 0.6194]], "relaxed_in": "r²SCAN+rVV10", "starting_structure": "a calculated one from the Materials Project"}, "values": {"formation_energy_with_its_atom_put_in_its_element_eV": 3.14, "the_same_with_no_atom_moved_eV": 3.24, "element_as": "antiferromagnetic δ-Mn (space group Im-3m, lower in r²SCAN+rVV10 than its usual form)", "change_of_net_moment_muB": 3.0}, "ground_state": {"method": "r²SCAN+rVV10", "program": "dft", "energy_above_hull_meV_per_atom": 10, "magnetic_order": "antiferromagnetic"}, "notes_on_the_results": {"notes": ["Relaxing moves the nearest atoms: 4 Te by 0.13 Å inwards.", "The crystal's gap in r²SCAN+rVV10 is 2.59 eV, and the vacancy leaves 1.0 electrons in it, about 0.4 eV above the valence band, and 2.0 empty states in it, about 0.4 eV above the valence band.", "A learned potential (PET-OMat) gave DFT its first guess, and found no other low minimum by pushing the atoms around this vacancy. Three further starting structures for DFT had a new bond between two of the vacancy's anions, or one anion moved into the empty site. Those gave no clearly lower form. Also relaxed: the same site from a starting structure with bonded anions, 0.44 eV higher (its largest move is Te's 1.03 Å, its shortest new contact is Te–Te at 2.85 Å and its highest filled level lies about 0.5 eV above the valence band); the same site from a starting structure with bonded anions, 0.55 eV higher (its largest move is Te's 1.13 Å, its shortest new contact is Te–Te at 2.85 Å and its highest filled level lies about 0.5 eV above the valence band). A hybrid might put the form with bonded anions lowest, since a functional without exact exchange favours holes that are spread out. HSE with 34.5% exact exchange and spin–orbit coupling puts the Te–Te pair of CdTe's Cd vacancy 0.52 eV under the tetrahedral form (Kavanagh et al., arXiv:2103.00984)."]}, "run_times": {"this_property": ["The learned potential PET-OMat, relaxations of a supercell with a vacancy (63 atoms, 1 defect position): 29 s on 16 vCPUs (AMD EPYC).", "r²SCAN+rVV10 relaxation in a fixed cell, 5 runs (4 k-points, spin-polarised): from 73 s (64 atoms, 4 steps) to 4.3 min (63 atoms, 16 steps) on 16 vCPUs (AMD EPYC), summing to 13 min.", "r²SCAN+rVV10 single point, 4 runs (63 atoms, spin-polarised): from 46 s (4 k-points) to 2.0 min (12 k-points) on 16 vCPUs (AMD EPYC), summing to 4.5 min.", "r²SCAN+rVV10 single point, 2 runs (16 atoms, spin-polarised): 23 s (16 k-points) and 53 s (48 k-points) on 4 vCPUs (AMD EPYC).", "Together these used 4.8 vCPU-hours.", "Its runs, timed or not, include those on the perfect crystal, but not any shared ones behind its element's energy."]}}